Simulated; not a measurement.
{"formula": "P2Br4", "space_group": "P-1", "property": "effective masses", "method": {"name": "r²SCAN+rVV10 without spin–orbit coupling or phonons, as the bare bands' conductivity masses, averaged over each edge's carriers at 300 K", "program": "The DFT code and BoltzTraP2 26.3.1", "known_error": "We have no test on crystals of molecules, whose masses depend strongly on the functional, and whose real carriers often hop as small polarons."}, "notes": ["A carrier's mass is the harmonic mean over directions.", "The distance to the next band is the least at one k-point, among the states within 0.1 eV of the edge.", "Coordinates of k are in the reciprocal axes of the conventional cell.", "The remaining notes are on the crystal's structure and ground state.", "In a crystal of molecules, the gap in r²SCAN+rVV10 was typically 35 to 45% narrower than by G₀W₀ in our tests."], "structure": {"cell": {"a": 4.338, "b": 6.759, "c": 6.713, "alpha": 81.79, "beta": 78.8, "gamma": 72.41}, "sites": [["P", "2i", 0.1114, 0.4606, 0.1438], ["Br", "2i", 0.0268, 0.8387, 0.7727], ["Br", "2i", 0.3022, 0.3093, 0.6802]], "relaxed_in": "r²SCAN+rVV10", "starting_structure": "a calculated one, made by putting other elements into a structure from the Materials Project or the Crystallography Open Database and relaxing it with the learned potential PET-OMat"}, "values": {"electron_mass_mₑ": 1.2, "electron_masses_by_direction_mₑ": {"at 16° from [1−1−1]": 0.73, "at 19° from [1−11]": 1.2, "at 12° from [110]": 2.8}, "electron_density_of_states_mass_mₑ": 1.3, "effective_density_of_conduction_states_at_300_K_per_cm3": 3.6e+19, "conduction_bottom_at": "zone-boundary point k = (0.5, 0.5, 0.5)", "distance_to_the_next_conduction_band_eV": 0.78, "hole_mass_mₑ": 1.7, "hole_masses_by_direction_mₑ": {"at 27° from the normal to the bc plane": 0.82, "at 6° from [110]": 2.5, "at 6° from the normal to the ab plane": 6.8}, "hole_density_of_states_mass_mₑ": 2.1, "effective_density_of_valence_states_at_300_K_per_cm3": 7.6e+19, "valence_top_at": "zone-boundary point k = (0.5, 0.5, 0)", "distance_to_the_next_valence_band_eV": 1.3}, "ground_state": {"method": "r²SCAN+rVV10", "program": "dft", "energy_above_hull_meV_per_atom": 17, "magnetic_order": "none"}, "run_times": {"this_property": ["r²SCAN+rVV10 single point with band energies, 5 runs (6 atoms, 60 k-points): from 5 s (bands at 152 k-points) to 13 s (bands at 320 k-points) on 16 vCPUs, summing to 37 s.", "BoltzTraP2, band interpolation and Boltzmann transport (6 atoms, 2 bands, 675 irreducible k-points): 14 s on 4 vCPUs (AMD EPYC).", "Together these used 11 vCPU-minutes."]}}